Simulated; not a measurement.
{"formula": "TiO2", "space_group": "P4_2/mnm", "property": "relaxed structure and ground state", "method": {"name": "revPBE", "program": "dft", "in_general": "The crystal is relaxed with density functional theory in a plane-wave PAW code, using revPBE, a GGA functional, with spin. DFT starts from a learned potential's guess (PET-MAD or PET-OMat) where that lies near the starting structure, and from the starting structure too where the guess goes far. A few collinear magnetic orders are tried wherever a moment survives, and the relaxation keeps the starting symmetry unless such an order lowers it. All this is at 0 K, for perfectly ordered crystals, without zero-point energy, spin–orbit coupling, a Hubbard U or long-range dispersion forces."}, "structure": {"cell": {"a": 4.676, "c": 2.975}, "sites": [["Ti", "2a", 0, 0, 0], ["O", "4f", 0.3057, 0.3057, 0]], "relaxed_in": "revPBE", "starting_structure": "a measured one from the Crystallography Open Database", "before_relaxation": {"space_group": "P4_2/mnm", "cell": {"a": 4.592, "c": 2.957}, "sites": [["Ti", "2a", 0, 0, 0], ["O", "4f", 0.305, 0.305, 0]]}}, "values": {"volume_Å3_per_atom": 10.84, "density_g_per_cm3": 4.08, "formation_energy_eV_per_atom": -2.848, "band_gap_eV": 1.87, "least_direct_gap_eV": 1.87, "magnetic_order": "none"}, "measured": ["Measured at 300 K: a = 4.592 Å and c = 2.957 Å (Swope et al., American Mineralogist 80, 448, 1995; COD 9001681). The relaxed volume is 4.3% larger. In the measured cell, the relaxed fractional coordinates put every atom within 0.01 Å of its measured place."], "notes_on_the_results": {"notes": ["Relaxed TiO₂: space group P4_2/mnm, 6 atoms in the primitive cell, 10.84 Å³ per atom, 4.08 g/cm³", "Neighbours: Ti has 6 O (4 at 1.97 and 2 at 2.02 Å) [TiO₆ octahedron, angles 82 to 98°]. O has 3 Ti (2 at 1.97 and 1 at 2.02 Å). The shortest Ti–Ti distance is 2.98 Å.", "Formation energy: −2.848 eV per atom, from hcp Ti (space group P6_3/mmc) and O₂ molecules.", "Magnetism: no moments survive from a start with parallel spins.", "Band gap (revPBE): 1.87 eV, direct, at Γ."]}, "run_times": {"this_calculation": ["revPBE single point, 2 runs (6 atoms): 2 s (576 k-points) and 4 s (144 k-points, spin-polarised) on 4 vCPUs (Intel Xeon).", "revPBE relaxation (6 atoms, 144 k-points, 7 steps): 6 s on 4 vCPUs (Intel Xeon).", "revPBE single point with band energies, 2 runs (6 atoms, 128 k-points): 1 s (bands at 27 k-points) and 3 s (bands at 108 k-points) on 4 vCPUs.", "Together these used 64 vCPU-seconds."]}}